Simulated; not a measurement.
{"material": "amorphous Sb₂₇Ge₅S₅₀Se₁₈", "nominal_atomic_percent": {"Ge": 5.0, "S": 50.0, "Sb": 27.0, "Se": 18.0}, "how_its_cells_were_made": "A learned potential (a NEP) cooled 6 melts of about 100 atoms (starting temperature 1200 K) at 0.7 K/ps, under 0.3 GPa, and another, PET-MAD, annealed them. VASP, in r²SCAN+rVV10 without spin, then relaxed each glass's atoms and volume at 0 K. The melts were cooled under a load, which was chosen to bring six trial glasses near their measured densities. So fast a quench leaves more disorder than a real glass has, and the composition may really crystallise or unmix.", "cell": "Number 5 of 6. One cell's values scatter about the glass's.", "atoms_in_the_cell": {"Ge": 5, "S": 49, "Sb": 26, "Se": 18}, "structure": {"method": "A learned potential's quench, last relaxed in r²SCAN+rVV10 by our DFT code.", "cubic_cell_side_angstrom": 13.932, "positions_angstrom": {"Ge": [[12.18, 3.04, 7.0], [10.57, 4.67, 1.58], [2.5, 6.73, 0.71], [13.23, 0.55, 13.0], [8.91, 10.63, 0.13]], "S": [[12.46, 0.5, 5.16], [3.9, 12.09, 6.05], [6.51, 13.07, 7.75], [12.47, 5.15, 7.69], [0.01, 10.68, 11.09], [5.25, 11.73, 1.07], [12.46, 9.01, 5.75], [2.18, 10.89, 13.51], [3.93, 1.85, 6.36], [5.99, 9.28, 7.59], [10.73, 12.48, 7.9], [3.32, 7.95, 5.0], [10.4, 3.04, 5.63], [13.76, 2.04, 5.69], [10.34, 5.79, 3.47], [0.52, 7.44, 13.82], [6.88, 6.03, 3.1], [8.06, 8.25, 10.18], [1.34, 9.66, 8.14], [10.43, 0.69, 2.05], [1.63, 2.95, 8.72], [5.01, 3.85, 0.89], [11.53, 5.65, 13.74], [11.31, 7.15, 10.58], [7.41, 9.04, 13.84], [12.01, 1.98, 8.91], [6.85, 1.2, 11.79], [11.9, 12.72, 13.14], [11.72, 12.6, 9.64], [5.61, 5.73, 6.4], [3.24, 4.14, 9.12], [3.83, 0.25, 9.66], [9.66, 11.08, 2.23], [1.97, 10.28, 9.91], [3.3, 5.66, 12.81], [9.01, 5.31, 8.19], [11.78, 8.48, 2.12], [8.71, 3.76, 0.64], [1.01, 9.25, 2.91], [9.16, 13.26, 5.21], [7.67, 4.72, 11.53], [2.35, 1.66, 12.48], [1.73, 5.44, 2.34], [6.64, 2.98, 8.71], [11.97, 2.37, 12.66], [12.52, 10.59, 9.74], [1.96, 4.85, 5.85], [8.28, 12.71, 13.59], [1.14, 12.8, 4.19]], "Sb": [[2.32, 0.75, 7.78], [8.0, 13.07, 11.18], [4.41, 9.75, 13.4], [13.53, 12.39, 6.08], [8.32, 2.63, 10.46], [7.44, 11.04, 6.5], [5.89, 7.99, 5.45], [6.83, 5.47, 0.68], [3.19, 6.13, 7.54], [11.78, 4.36, 9.99], [8.96, 1.38, 6.67], [4.64, 11.98, 9.0], [13.38, 4.01, 13.93], [13.62, 9.62, 0.92], [0.43, 7.38, 11.02], [2.82, 12.75, 1.22], [6.02, 1.68, 1.43], [3.53, 5.61, 4.13], [13.29, 7.63, 3.84], [6.81, 5.42, 9.25], [8.78, 7.65, 2.95], [9.89, 7.59, 8.59], [12.07, 12.86, 1.7], [9.28, 7.62, 12.27], [8.47, 13.31, 2.78], [5.3, 0.17, 5.22]], "Se": [[7.84, 2.62, 3.24], [11.82, 10.9, 4.81], [0.28, 0.63, 1.24], [5.99, 11.45, 11.15], [4.19, 8.15, 1.51], [3.92, 0.3, 13.26], [4.04, 1.07, 2.99], [1.0, 0.33, 11.35], [2.68, 11.22, 4.47], [0.26, 4.78, 11.05], [6.96, 2.56, 5.43], [9.2, 10.86, 8.46], [12.29, 3.28, 2.33], [8.76, 8.25, 5.43], [3.13, 7.37, 11.41], [0.55, 7.52, 8.21], [10.65, 9.81, 12.69], [6.0, 11.08, 3.0]]}}, "density": {"method": "The volume that VASP's r²SCAN+rVV10 gave after the learned potential's quench.", "known_error": "It was about 4% under the measured density in 32 chalcogenide glasses and films.", "g_per_cm3": 4.0}, "thermal_conductivity": {"method": "Calculated by the harmonic theory of Allen and Feldman, in r²SCAN+rVV10 without spin, by our plane-wave PAW DFT code. That relaxed the cell's atoms again at its volume, to 0.003 eV/Å, and found its force constants by perturbation theory, at 300 eV and Γ. They were interpolated to 4×4×4 wavevectors. The long-ranged forces of the Born charges are left out in this cell, where the filled and empty levels at that k-point, which may be a defect's, lie within 0.5 eV, and the levels there are smeared by 0.05 eV. A mode's diffusivity sums its couplings to the others by the heat flux, and we gave that sum's delta function a Gaussian's standard deviation of 0.47 meV, which is four spacings of the lower half of the modes. The modes have Bose–Einstein statistics, and the structure is frozen at every temperature. Anharmonicity, the long free paths of sound waves, any electrons' heat and a film's interfaces are left out.", "known_error": "It usually reads low, and it failed its check on changes. For about 35 chalcogenide glasses and films at room temperature, it gave a median of about 0.75 of the measured value, and 0.6 to 1.15 for eight in ten. Most bulk selenides read about 0.7, as did Ge₂Sb₂Te₅, the best-measured film, while one laboratory's films and two Te-rich glasses mostly read high. It followed the changes among bulk Ge–Ga–Se glasses, but among like tellurides it did worse than assuming none. Other temperatures are unchecked, and many such glasses soften or crystallise below 600 K.", "at_300_k_w_per_m_k": 0.169, "along_x_y_and_z_at_300_k_w_per_m_k": [0.175, 0.17, 0.162], "by_temperature_w_per_m_k": {"100 K": 0.15, "150 K": 0.16, "200 K": 0.165, "250 K": 0.167, "300 K": 0.169, "400 K": 0.17, "500 K": 0.171, "600 K": 0.172}}, "run_times": ["r²SCAN+rVV10 relaxation, perturbation theory and Allen–Feldman sums in our DFT code (98 atoms): 765 s on 16 vCPUs (AMD EPYC)."]}